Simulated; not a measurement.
{"subject": "Diffusion of In in place of Al, with one Al vacancy, along the Σ3 (112)[1-10] symmetric tilt boundary of RhAl (CsCl type)", "series": ["Vacancies, alone or with a guest, diffusing along the Σ3 (112)[1-10] symmetric tilt boundary of RhAl (CsCl type), in which the moving element changes", "Diffusion of In in place of Al, with one Al vacancy, along grain boundaries of RhAl (CsCl type), in which the boundary changes"], "method": "Plane-wave PAW r²SCAN in our DFT code, at a cutoff of 450 eV, with no spin–orbit coupling, zero-point energy, tunnelling or entropy. The periodic cell has 192 sites and one defect, 9.9 Å from its images. Its size is fixed, as are the atoms at its second boundary, 14.8 Å away. The perfect crystal's cell has 128 sites, and meshes that are about as dense. A learned potential proposed the defect's forms and the hops between them, some of several atoms at once, within about 4.5 Å of the boundary. An optimiser of ours then relaxed on r²SCAN's forces the forms that might be lowest, and the forms and saddles of the lowest routes, aiming at 0.03 eV/Å, on 4 k-points and with a Gaussian smearing of 0.25 eV. Those runs had no spin. It passed by those of the host's hops that the potential, corrected by the case's DFT results, put about 0.3 eV or more under their route's top. Hops in which atoms pass from site to site in a ring round the cell, or that take an antisite about half its width from the rest of the defect, were left out. Each relaxed hop was traced from end to end, in steps that move no atom by more than about 1 Å, so a short one may have no points but its ends and its top. No frequencies were calculated. Each energy is a single point on 22 k-points, with a search for lower electronic states, extrapolated from a smearing of 0.15 eV. There the program solves a few k-points and interpolates to the rest, and the search's trials take a coarser mesh. The other methods are such single points on r²SCAN's deciding structures, on 22 k-points, scaled to their own volume of RhAl: PBEsol (360 eV, lengths × 0.9977) and RPBE (360 eV, lengths × 1.0142). Lengths, charges and moments are r²SCAN's. A route is a chain of hops that carries In on without end, at least partly along the named direction, and its migration barrier is its highest point over that defect's lowest form. A guest and its vacancy or extra atom travel together, within about half the cell's width, so routes on which they part are left out. Of the host's atoms only Al was sent from site to site, so forms and routes with antisites weren't sought, though any that turned up count. They could raise or lower the barrier. Each migration barrier counts from the lowest state in its own cell, so where the boundary binds the mover it can have a higher one than the crystal and still carry more.", "known_errors": "In random cases without a gap, a second search, twice as hard and on another potential, changed the easiest direction's value by 0.03 eV on average (2% of the mean value), and by over 0.1 eV in 4 of 32, and the other direction's by 0.02 eV on average (1% of the mean value), and by over 0.1 eV in 3 of 32. In tests, mostly of metals' grain boundaries, a new search in a cell of about twice the area changed the easiest direction's value by 0.15 eV on average (8% of the mean value), and by over 0.1 eV in 7 of 12, and the other direction's by 0.13 eV on average (6% of the mean value), and by over 0.1 eV in 3 of 11. One ordered boundary or interface at 0 K isn't a real one, which is more disordered and has many routes. ", "lab_check": "Too few measurements could be compared to pass or fail our migration barriers in conducting compounds. The mean error of r²SCAN was 1.56 eV for 3 loosely measured activation energies of guests in films of TiN (205% of their size, with all of ours too high). Such measurements disagree widely, and a film may have open gaps between its grains.", "clean_boundary": {"method": "r²SCAN", "crystal": "CsCl type", "sigma": 3, "disorientation_deg": 60.0, "energy_J_m2": 0.646, "excess_volume_A": 0.18, "work_of_separation_J_m2": 3.93, "roomiest_hole_radius_A": 1.9, "roomiest_hole_radius_in_the_bulk_A": 1.67, "repeat_in_coincidence_cells": 1, "found_by": "A search of 1,212 trials on interatomic potentials, ranked by the learned PET-MAD, varied the grains' slide, the boundary's number of atoms and its repeat, at the crystal's composition. r²SCAN relaxed the lowest candidates, and this is the lowest of those that ended soundly, or the simplest that ties with it."}, "in_the_perfect_crystal": [{"defect": "In in place of Al, with one Al vacancy", "searched": {"PET-MAD": {"starts": 20, "forms": 4, "paths": 4}, "r²SCAN": {"forms": 4, "paths": 2}}, "forms": [{"form": "A", "In": {"neighbours_A": {"Rh": [2.62, 2.62, 2.62, 2.62, 2.69, 2.69, 2.69, 2.69], "Al": [2.99, 2.99, 2.99, 2.99, 3.09]}, "next_atom_beyond_those_A": 4.12, "Voronoi_volume_A3": 14.6, "from_the_nearest_Al_site_A": 0.09, "Bader_charge_e": 0.66}, "emptiest_Al_site_before_it_was_emptied": {"neighbours_A": {"Rh": [2.58, 2.58, 2.58, 2.58, 2.58, 2.58, 2.58, 2.58], "Al": [2.98, 2.98, 2.98, 2.98, 2.98, 2.98]}, "next_atom_beyond_those_A": 4.21, "Voronoi_volume_A3": 13.2}, "nearest_atom_to_that_site_now_A": 2.59, "In_to_that_A": 2.88, "over_the_lowest_form_eV": {"r²SCAN": 0.0}}], "main_hops": [{"hop": 1, "between_forms": ["A", "A"], "atoms_that_move_A": [["In", 2.79]], "In_at_the_top": {"neighbours_A": {"Rh": [2.42, 2.42, 2.42, 2.42]}, "next_atom_beyond_those_A": 3.31, "Voronoi_volume_A3": 18.3, "Bader_charge_e": 0.79}, "top_over_its_two_ends_eV": {"r²SCAN": [2.36, 2.36]}, "top_over_the_lowest_form_eV": {"r²SCAN": 2.36}}], "lowest_route_in_any_direction": {"hops_in_a_repeat": 5, "repeat_A": 2.98, "highest_hop": 1, "migration_barrier_eV": {"r²SCAN": 2.36, "PBEsol": 2.28, "RPBE": 2.02}}}], "at_the_boundary": [{"defect": "In in place of Al, with one Al vacancy", "searched": {"PET-MAD": {"starts": 76, "forms": 49, "paths": 99}, "r²SCAN": {"forms": 13, "paths": 9, "further_tops_looked_at": 5}}, "forms": [{"form": "A", "In": {"height_A": 0.61, "neighbours_A": {"Rh": [2.6, 2.6, 2.72, 2.74, 2.93, 2.93], "Al": [2.85, 2.85]}, "next_atom_beyond_those_A": 3.23, "Voronoi_volume_A3": 17.9, "from_the_nearest_Al_site_A": 0.73, "Bader_charge_e": 0.62}, "emptiest_Al_site_before_it_was_emptied": {"height_A": 1.34, "neighbours_A": {"Rh": [2.56, 2.56, 2.56, 2.57, 2.6, 2.64, 2.64], "Al": [2.68, 2.93, 2.93, 2.96, 3.03, 3.03]}, "next_atom_beyond_those_A": 3.73, "Voronoi_volume_A3": 13.7}, "nearest_atom_to_that_site_now_A": 1.95, "In_to_that_A": 1.95, "over_the_lowest_form_eV": {"r²SCAN": 0.0}}, {"form": "B", "In": {"height_A": 0.05, "neighbours_A": {"Rh": [2.66, 2.67, 2.69, 2.71, 2.71, 2.73, 2.75, 2.77], "Al": [2.94, 3.01, 3.05, 3.08, 3.1]}, "next_atom_beyond_those_A": 4.09, "Voronoi_volume_A3": 15.5, "from_the_nearest_Al_site_A": 0.08, "Bader_charge_e": 0.62}, "emptiest_Al_site_before_it_was_emptied": {"height_A": 1.34, "neighbours_A": {"Rh": [2.56, 2.56, 2.56, 2.57, 2.6, 2.64, 2.64], "Al": [2.68, 2.93, 2.93, 2.96, 3.03, 3.03]}, "next_atom_beyond_those_A": 3.73, "Voronoi_volume_A3": 13.7}, "nearest_atom_to_that_site_now_A": 2.42, "In_to_that_A": 2.96, "over_the_lowest_form_eV": {"r²SCAN": 0.48}}, {"form": "C", "In": {"height_A": 1.23, "neighbours_A": {"Rh": [2.64, 2.66, 2.66, 2.66, 2.67, 2.68, 2.71], "Al": [2.68, 3.0, 3.0, 3.02, 3.03, 3.04]}, "next_atom_beyond_those_A": 3.65, "Voronoi_volume_A3": 14.7, "from_the_nearest_Al_site_A": 0.11, "Bader_charge_e": 0.49}, "emptiest_Al_site_before_it_was_emptied": {"height_A": 1.34, "neighbours_A": {"Rh": [2.56, 2.56, 2.56, 2.57, 2.6, 2.64, 2.64], "Al": [2.68, 2.93, 2.93, 2.96, 3.03, 3.03]}, "next_atom_beyond_those_A": 3.73, "Voronoi_volume_A3": 13.7}, "nearest_atom_to_that_site_now_A": 2.34, "In_to_that_A": 4.95, "over_the_lowest_form_eV": {"r²SCAN": 0.8}}, {"form": "D", "In": {"height_A": 0.07, "neighbours_A": {"Rh": [2.64, 2.68, 2.68, 2.68, 2.7, 2.75, 2.75, 2.77], "Al": [3.05, 3.06, 3.08, 3.08, 3.1]}, "next_atom_beyond_those_A": 4.15, "Voronoi_volume_A3": 15.5, "from_the_nearest_Al_site_A": 0.08, "Bader_charge_e": 0.63}, "emptiest_Al_site_before_it_was_emptied": {"height_A": 2.48, "neighbours_A": {"Rh": [2.53, 2.53, 2.57, 2.59, 2.62, 2.62, 2.62, 2.62], "Al": [2.93, 2.93, 2.99, 2.99, 3.01, 3.03]}, "next_atom_beyond_those_A": 4.21, "Voronoi_volume_A3": 13.3}, "nearest_atom_to_that_site_now_A": 2.57, "In_to_that_A": 2.95, "over_the_lowest_form_eV": {"r²SCAN": 0.81}}, {"form": "E", "In": {"height_A": 1.2, "neighbours_A": {"Rh": [2.66, 2.66, 2.67, 2.68, 2.69, 2.69, 2.74], "Al": [2.69, 3.01, 3.01, 3.01, 3.04, 3.07]}, "next_atom_beyond_those_A": 3.59, "Voronoi_volume_A3": 14.9, "from_the_nearest_Al_site_A": 0.15, "Bader_charge_e": 0.49}, "emptiest_Al_site_before_it_was_emptied": {"height_A": 2.48, "neighbours_A": {"Rh": [2.53, 2.53, 2.57, 2.59, 2.62, 2.62, 2.62, 2.62], "Al": [2.93, 2.93, 2.99, 2.99, 3.01, 3.03]}, "next_atom_beyond_those_A": 4.21, "Voronoi_volume_A3": 13.3}, "nearest_atom_to_that_site_now_A": 2.52, "In_to_that_A": 4.58, "over_the_lowest_form_eV": {"r²SCAN": 1.02}}, {"form": "F", "In": {"height_A": 1.18, "neighbours_A": {"Rh": [2.63, 2.64, 2.67, 2.7, 2.71, 2.74, 2.77], "Al": [2.64, 3.0, 3.01, 3.05, 3.11]}, "next_atom_beyond_those_A": 3.51, "Voronoi_volume_A3": 15.7, "from_the_nearest_Al_site_A": 0.21, "Bader_charge_e": 0.46}, "emptiest_Al_site_before_it_was_emptied": {"height_A": 0.0, "neighbours_A": {"Rh": [2.57, 2.59, 2.65, 2.65, 2.66, 2.66, 2.66, 2.66], "Al": [3.03, 3.03, 3.03, 3.03, 3.03, 3.03]}, "next_atom_beyond_those_A": 4.21, "Voronoi_volume_A3": 14.2}, "nearest_atom_to_that_site_now_A": 2.59, "In_to_that_A": 2.84, "over_the_lowest_form_eV": {"r²SCAN": 1.14}}, {"form": "G", "In": {"height_A": 2.45, "neighbours_A": {"Rh": [2.61, 2.61, 2.64, 2.66, 2.66, 2.68, 2.68, 2.69], "Al": [2.96, 2.96, 3.02, 3.02, 3.04, 3.09]}, "next_atom_beyond_those_A": 4.22, "Voronoi_volume_A3": 14.2, "from_the_nearest_Al_site_A": 0.04, "Bader_charge_e": 0.67}, "emptiest_Al_site_before_it_was_emptied": {"height_A": 2.48, "neighbours_A": {"Rh": [2.53, 2.53, 2.57, 2.59, 2.62, 2.62, 2.62, 2.62], "Al": [2.93, 2.93, 2.99, 2.99, 3.01, 3.03]}, "next_atom_beyond_those_A": 4.21, "Voronoi_volume_A3": 13.3}, "nearest_atom_to_that_site_now_A": 2.5, "In_to_that_A": 4.93, "over_the_lowest_form_eV": {"r²SCAN": 1.37}}, {"form": "H", "In": {"height_A": 2.37, "neighbours_A": {"Rh": [2.6, 2.61, 2.63, 2.65, 2.68, 2.72, 2.72, 2.75], "Al": [2.95, 2.95, 3.02, 3.02, 3.13]}, "next_atom_beyond_those_A": 4.13, "Voronoi_volume_A3": 14.9, "from_the_nearest_Al_site_A": 0.12, "Bader_charge_e": 0.64}, "emptiest_Al_site_before_it_was_emptied": {"height_A": 0.0, "neighbours_A": {"Rh": [2.57, 2.59, 2.65, 2.65, 2.66, 2.66, 2.66, 2.66], "Al": [3.03, 3.03, 3.03, 3.03, 3.03, 3.03]}, "next_atom_beyond_those_A": 4.21, "Voronoi_volume_A3": 14.2}, "nearest_atom_to_that_site_now_A": 2.62, "In_to_that_A": 2.91, "over_the_lowest_form_eV": {"r²SCAN": 1.45}}], "main_hops": [{"hop": 1, "between_forms": ["B", "F"], "atoms_that_move_A": [["In", 2.77]], "In_at_the_top": {"height_A": 0.59, "neighbours_A": {"Rh": [2.47, 2.52, 2.52, 2.71], "Al": [2.55]}, "next_atom_beyond_those_A": 3.16, "Voronoi_volume_A3": 18.7, "Bader_charge_e": 0.47}, "top_over_its_two_ends_eV": {"r²SCAN": [1.79, 1.12]}, "top_over_the_lowest_form_eV": {"r²SCAN": 2.27}}, {"hop": 2, "between_forms": ["E", "C"], "atoms_that_move_A": [["Al", 2.84]], "Al_at_the_top": {"height_A": 1.85, "neighbours_A": {"Rh": [2.29, 2.3, 2.31, 2.33]}, "next_atom_beyond_those_A": 3.23, "Voronoi_volume_A3": 17.1, "Bader_charge_e": 2.02}, "top_over_its_two_ends_eV": {"r²SCAN": [1.72, 1.93]}, "top_over_the_lowest_form_eV": {"r²SCAN": 2.73}}, {"hop": 3, "between_forms": ["D", "H"], "atoms_that_move_A": [["In", 2.83]], "In_at_the_top": {"height_A": 1.25, "neighbours_A": {"Rh": [2.45, 2.46, 2.46, 2.51]}, "next_atom_beyond_those_A": 3.1, "Voronoi_volume_A3": 19.1, "Bader_charge_e": 0.73}, "top_over_its_two_ends_eV": {"r²SCAN": [2.15, 1.51]}, "top_over_the_lowest_form_eV": {"r²SCAN": 2.96}}, {"hop": 4, "between_forms": ["G", "H"], "atoms_that_move_A": [["Al", 2.93]], "Al_at_the_top": {"height_A": 1.28, "neighbours_A": {"Rh": [2.3, 2.31, 2.31, 2.34]}, "next_atom_beyond_those_A": 3.21, "Voronoi_volume_A3": 17.7, "Bader_charge_e": 2.0}, "top_over_its_two_ends_eV": {"r²SCAN": [1.83, 1.76]}, "top_over_the_lowest_form_eV": {"r²SCAN": 3.21}}], "lowest_route_along_[1-10]": {"hops_in_a_repeat": 10, "repeat_A": {"[1-10]": 4.21, "[11-1]": 0.0}, "highest_hop": 2, "migration_barrier_eV": {"r²SCAN": 2.73, "PBEsol": 2.64, "RPBE": 2.46}}, "lowest_route_along_[11-1]": {"hops_in_a_repeat": 11, "repeat_A": {"[1-10]": 0.0, "[11-1]": 5.16}, "highest_hop": 4, "migration_barrier_eV": {"r²SCAN": 3.21, "PBEsol": 3.18, "RPBE": 2.91}}}], "result": {"in the perfect crystal": {"migration_barrier_eV": {"r²SCAN": 2.36, "PBEsol": 2.28, "RPBE": 2.02}}, "along [1-10]": {"migration_barrier_eV": {"r²SCAN": 2.73, "PBEsol": 2.64, "RPBE": 2.46}}, "along [11-1]": {"migration_barrier_eV": {"r²SCAN": 3.21, "PBEsol": 3.18, "RPBE": 2.91}}, "segregation_energy_eV_negative_if_bound": {"r²SCAN": -0.73, "PBEsol": -0.73, "RPBE": -0.7}, "easiest_top_over_the_lowest_state_in_the_perfect_crystal_eV": {"r²SCAN": 2.0, "PBEsol": 1.91, "RPBE": 1.76}, "easiest_direction_less_the_perfect_crystal_eV": {"r²SCAN": 0.37, "PBEsol": 0.36, "RPBE": 0.44}, "agreement": "The methods agree on the sign. In r²SCAN, PBEsol and RPBE the migration barrier is higher along the boundary. They span 0.08 eV, or 18% of the largest.", "with_the_segregation_energy_counted": {"about": "That difference plus the segregation energy is the change in the activation energy of the flux that this defect carries, while it's dilute and in equilibrium with the perfect crystal. A strongly bound one soon fills its sites, and then gains less. Another defect may carry more.", "easiest_direction_less_the_perfect_crystal_eV": {"r²SCAN": -0.36, "PBEsol": -0.37, "RPBE": -0.26}, "agreement": "The methods agree on the sign. In r²SCAN, PBEsol and RPBE that flux has a lower activation energy along the boundary. They span 0.11 eV, or 30% of the largest."}, "second_code": "On the same structures and the relaxations' k-points, r²SCAN gives the easiest route a migration barrier of 2.74 eV in our DFT code and 2.74 eV in VASP, 0% apart.", "log10_rates": {"about": "The common logarithm of (kT/h) exp(−E/kT), per second, with that migration barrier as E. The prefactor is assumed, and entropies and correlation are left out, so it may be off by a few powers of ten. It's for a defect that is already there.", "at_100_C": {"easiest direction": {"r²SCAN": -24.0, "PBEsol": -22.8, "RPBE": -20.3, "spread": 3.7}, "perfect crystal": {"r²SCAN": -19.0, "PBEsol": -17.9, "RPBE": -14.4, "spread": 4.6}}, "at_400_C": {"easiest direction": {"r²SCAN": -7.3, "PBEsol": -6.6, "RPBE": -5.3, "spread": 2.0}, "perfect crystal": {"r²SCAN": -4.5, "PBEsol": -3.9, "RPBE": -2.0, "spread": 2.5}}}}, "structures": {"of": "In in place of Al, with one Al vacancy, at the boundary, relaxed in r²SCAN", "cell_A": [[8.4246, 5.159, 0.0], [-8.4246, 5.159, 0.0], [0.0, 0.0, 29.5467]], "boundary_at_z_A": 14.77, "symbols": "Rh Rh Rh Rh Rh Rh Rh Rh Rh Rh Rh Rh Al Al Al Al Al Al Al Al Al Al Al Al Rh Rh Rh Rh Rh Rh Rh Rh Rh Rh Rh Rh Rh Rh Rh Rh Rh Rh Rh Rh Rh Rh Rh Rh Rh Rh Rh Rh Rh Rh Rh Rh Rh Rh Rh Rh Rh Rh Rh Rh Rh Rh Rh Rh Rh Rh Rh Rh Rh Rh Rh Rh Rh Rh Rh Rh Rh Rh Rh Rh Rh Rh Rh Rh Rh Rh Rh Rh Rh Rh Rh Rh Rh Rh Rh Rh Rh Rh Rh Rh Rh Rh Rh Rh Al Al Al Al Al Al Al Al Al Al Al Al Al Al Al Al Al Al Al Al Al Al Al Al Al Al Al Al Al Al Al Al Al Al Al Al Al Al Al Al Al Al Al Al Al Al Al Al Al Al Al Al Al Al Al Al Al Al Al Al Al Al Al Al Al Al Al Al Al Al Al Al Al Al Al Al Al Al Al Al Al Al In", "lowest_form_A": [[-2.11, 7.79, 0.0], [-4.21, 9.49, 1.37], [-4.21, 9.49, 28.17], [2.11, 2.63, 0.0], [0.0, 4.33, 1.37], [0.0, 4.33, 28.17], [2.11, 7.79, 0.0], [0.0, 9.49, 1.37], [0.0, 9.49, 28.17], [6.32, 7.79, 0.0], [4.21, 9.49, 1.37], [4.21, 9.49, 28.17], [-2.11, 5.2, 0.0], [-4.21, 6.93, 1.34], [-4.21, 6.93, 28.21], [2.11, 0.04, 0.0], [0.0, 1.77, 1.34], [0.0, 1.77, 28.21], [2.11, 5.2, 0.0], [0.0, 6.93, 1.34], [0.0, 6.93, 28.21], [6.32, 5.2, 0.0], [4.21, 6.93, 1.34], [4.21, 6.93, 28.21], [-2.1, 6.06, 2.51], [-4.21, 7.75, 3.78], [-2.1, 9.47, 4.96], [-4.21, 6.02, 6.19], [-2.1, 7.74, 7.4], [-4.21, 9.46, 8.61], [-2.09, 6.01, 9.83], [-4.2, 7.72, 11.02], [-2.11, 9.43, 12.29], [-4.2, 5.97, 13.4], [-1.87, 7.65, 14.79], [-4.2, 6.01, 16.12], [-2.1, 9.44, 17.27], [-4.2, 7.72, 18.54], [-2.09, 6.0, 19.72], [-4.21, 9.46, 20.94], [-2.1, 7.74, 22.15], [-4.21, 6.02, 23.36], [-2.1, 9.47, 24.59], [-4.21, 7.75, 25.77], [-2.1, 6.05, 27.03], [2.11, 0.9, 2.51], [0.0, 2.59, 3.78], [2.11, 4.31, 4.96], [0.0, 0.86, 6.18], [2.11, 2.58, 7.4], [0.01, 4.3, 8.61], [2.1, 0.85, 9.83], [0.0, 2.56, 11.0], [2.12, 4.27, 12.29], [-0.0, 0.84, 13.4], [1.88, 2.49, 14.79], [0.01, 0.85, 16.16], [2.11, 4.28, 17.27], [-0.0, 2.56, 18.55], [2.1, 0.85, 19.72], [0.01, 4.3, 20.94], [2.11, 2.58, 22.15], [0.0, 0.86, 23.37], [2.11, 4.31, 24.59], [0.0, 2.59, 25.77], [2.11, 0.9, 27.03], [2.11, 6.05, 2.51], [0.0, 7.75, 3.78], [2.11, 9.47, 4.96], [0.0, 6.02, 6.18], [2.11, 7.74, 7.39], [0.0, 9.46, 8.61], [2.12, 6.01, 9.83], [0.01, 7.72, 11.0], [2.11, 9.44, 12.26], [0.02, 6.0, 13.4], [2.11, 7.71, 14.78], [0.01, 6.01, 16.16], [2.12, 9.44, 17.29], [0.02, 7.72, 18.55], [2.12, 6.01, 19.73], [-0.0, 9.46, 20.94], [2.11, 7.74, 22.16], [0.0, 6.02, 23.37], [2.11, 9.47, 24.59], [0.0, 7.75, 25.77], [2.11, 6.05, 27.03], [6.32, 6.05, 2.51], [4.21, 7.75, 3.78], [6.32, 9.47, 4.96], [4.22, 6.02, 6.18], [6.32, 7.74, 7.39], [4.22, 9.46, 8.6], [6.32, 6.01, 9.83], [4.22, 7.73, 11.0], [6.33, 9.44, 12.26], [4.22, 6.05, 13.41], [6.33, 7.71, 14.78], [4.22, 6.01, 16.12], [6.32, 9.44, 17.29], [4.22, 7.73, 18.54], [6.31, 6.01, 19.73], [4.22, 9.46, 20.94], [6.32, 7.74, 22.16], [4.22, 6.02, 23.37], [6.32, 9.47, 24.59], [4.21, 7.75, 25.77], [6.32, 6.06, 27.03], [-2.11, 8.62, 2.48], [-4.21, 5.18, 3.73], [-2.1, 6.89, 4.95], [-4.21, 8.61, 6.19], [-2.1, 5.16, 7.4], [-4.21, 6.88, 8.64], [-2.11, 8.59, 9.86], [-4.21, 10.29, 11.08], [-2.11, 6.88, 12.31], [-2.02, 10.3, 14.81], [-2.13, 6.9, 17.24], [-4.21, 10.27, 18.44], [-2.11, 8.59, 19.69], [-4.21, 6.88, 20.91], [-2.1, 5.16, 22.15], [-4.21, 8.6, 23.36], [-2.1, 6.89, 24.59], [-4.21, 5.18, 25.81], [-2.11, 8.62, 27.06], [2.11, 3.46, 2.48], [0.0, 0.02, 3.73], [2.11, 1.73, 4.95], [0.0, 3.45, 6.18], [2.11, 0.0, 7.4], [0.0, 1.71, 8.61], [2.12, 3.43, 9.86], [0.03, 5.14, 11.06], [2.12, 1.72, 12.31], [-0.02, 3.42, 13.43], [2.04, 5.15, 14.81], [-0.02, 3.43, 16.13], [2.15, 1.74, 17.24], [0.03, 5.13, 18.49], [2.12, 3.43, 19.69], [0.0, 1.71, 20.94], [2.11, 0.0, 22.15], [0.01, 3.45, 23.36], [2.11, 1.73, 24.59], [0.0, 0.02, 25.82], [2.11, 3.46, 27.06], [2.11, 8.62, 2.48], [0.0, 5.18, 3.73], [2.11, 6.89, 4.95], [0.0, 8.61, 6.18], [2.11, 5.16, 7.4], [0.01, 6.87, 8.61], [2.11, 8.59, 9.83], [-0.02, 10.3, 11.06], [2.12, 6.86, 12.3], [0.04, 8.58, 13.43], [2.12, 10.28, 14.78], [0.04, 8.59, 16.13], [2.13, 6.86, 17.25], [-0.02, 10.29, 18.49], [2.11, 8.59, 19.71], [0.01, 6.87, 20.94], [2.11, 5.16, 22.15], [0.0, 8.6, 23.36], [2.11, 6.89, 24.6], [0.0, 5.18, 25.82], [2.11, 8.62, 27.06], [6.32, 8.62, 2.48], [4.21, 5.18, 3.73], [6.32, 6.89, 4.95], [4.22, 8.61, 6.18], [6.32, 5.16, 7.4], [4.22, 6.87, 8.61], [6.33, 8.59, 9.83], [4.22, 10.31, 11.04], [6.32, 6.86, 12.3], [4.22, 8.57, 13.44], [6.33, 10.28, 14.78], [4.22, 8.57, 16.11], [6.31, 6.86, 17.25], [4.22, 10.32, 18.48], [6.32, 8.59, 19.71], [4.22, 6.87, 20.94], [6.32, 5.16, 22.15], [4.22, 8.61, 23.36], [6.32, 6.89, 24.6], [4.21, 5.18, 25.82], [6.32, 8.62, 27.06], [-4.2, 8.59, 14.16]], "top_of_the_easiest_route_A": [[-2.11, 7.79, 0.0], [-4.21, 9.49, 1.37], [-4.21, 9.49, 28.17], [2.11, 2.63, 0.0], [0.0, 4.33, 1.37], [0.0, 4.33, 28.17], [2.11, 7.79, 0.0], [0.0, 9.49, 1.37], [0.0, 9.49, 28.17], [6.32, 7.79, 0.0], [4.21, 9.49, 1.37], [4.21, 9.49, 28.17], [-2.11, 5.2, 0.0], [-4.21, 6.93, 1.34], [-4.21, 6.93, 28.21], [2.11, 0.04, 0.0], [0.0, 1.77, 1.34], [0.0, 1.77, 28.21], [2.11, 5.2, 0.0], [0.0, 6.93, 1.34], [0.0, 6.93, 28.21], [6.32, 5.2, 0.0], [4.21, 6.93, 1.34], [4.21, 6.93, 28.21], [-2.11, 6.05, 2.51], [-4.21, 7.75, 3.77], [-2.11, 9.47, 4.95], [-4.21, 6.02, 6.16], [-2.11, 7.74, 7.38], [-4.21, 9.46, 8.58], [-2.11, 6.0, 9.79], [-4.22, 7.71, 10.94], [-2.05, 9.44, 12.24], [-4.22, 5.92, 13.37], [-2.15, 7.6, 14.61], [-4.19, 6.0, 16.13], [-2.16, 9.57, 17.38], [-4.21, 7.72, 18.59], [-2.09, 6.0, 19.75], [-4.2, 9.46, 20.98], [-2.1, 7.75, 22.18], [-4.2, 6.02, 23.38], [-2.1, 9.47, 24.6], [-4.21, 7.75, 25.78], [-2.1, 6.05, 27.04], [2.11, 0.9, 2.51], [-0.0, 2.59, 3.77], [2.11, 4.31, 4.95], [-0.0, 0.86, 6.17], [2.1, 2.58, 7.38], [-0.0, 4.3, 8.58], [2.1, 0.84, 9.81], [-0.0, 2.56, 10.99], [2.05, 4.29, 12.2], [0.01, 0.82, 13.43], [2.02, 2.5, 14.82], [0.0, 0.83, 16.16], [2.13, 4.25, 17.3], [0.02, 2.56, 18.58], [2.12, 0.85, 19.76], [0.02, 4.29, 20.96], [2.12, 2.58, 22.18], [0.01, 0.87, 23.39], [2.11, 4.31, 24.6], [0.0, 2.6, 25.78], [2.11, 0.9, 27.04], [2.11, 6.06, 2.51], [-0.0, 7.75, 3.77], [2.11, 9.47, 4.95], [-0.0, 6.02, 6.17], [2.1, 7.74, 7.38], [-0.0, 9.46, 8.59], [2.11, 6.01, 9.8], [0.0, 7.73, 10.99], [2.08, 9.42, 12.26], [0.0, 6.0, 13.36], [2.2, 7.67, 14.74], [0.1, 5.79, 16.05], [2.13, 9.44, 17.31], [0.08, 7.74, 18.66], [2.12, 6.0, 19.75], [0.01, 9.47, 20.98], [2.11, 7.74, 22.17], [0.01, 6.02, 23.38], [2.11, 9.47, 24.6], [0.0, 7.75, 25.78], [2.11, 6.05, 27.04], [6.32, 6.05, 2.51], [4.21, 7.75, 3.77], [6.32, 9.47, 4.95], [4.21, 6.02, 6.16], [6.32, 7.74, 7.38], [4.21, 9.46, 8.58], [6.32, 6.01, 9.8], [4.21, 7.73, 10.98], [6.33, 9.41, 12.24], [4.22, 6.07, 13.37], [6.3, 7.68, 14.77], [4.21, 6.0, 16.14], [6.33, 9.42, 17.28], [4.22, 7.72, 18.56], [6.33, 6.03, 19.77], [4.22, 9.46, 20.96], [6.33, 7.75, 22.18], [4.22, 6.02, 23.38], [6.32, 9.47, 24.6], [4.22, 7.75, 25.78], [6.32, 6.06, 27.04], [-2.11, 8.62, 2.48], [-4.21, 5.18, 3.72], [-2.11, 6.89, 4.94], [-4.21, 8.61, 6.17], [-2.11, 5.16, 7.37], [-4.22, 6.87, 8.58], [-2.1, 8.6, 9.82], [-4.2, 10.31, 11.03], [-2.1, 6.84, 12.22], [-2.07, 10.27, 14.82], [-4.15, 8.51, 16.24], [-4.24, 10.31, 18.53], [-2.1, 8.57, 19.71], [-4.19, 6.87, 20.96], [-2.09, 5.17, 22.14], [-4.2, 8.61, 23.38], [-2.1, 6.89, 24.61], [-4.21, 5.18, 25.82], [-2.1, 8.62, 27.07], [2.11, 3.46, 2.48], [0.0, 0.02, 3.72], [2.1, 1.73, 4.94], [-0.0, 3.45, 6.17], [2.1, -0.0, 7.38], [-0.0, 1.71, 8.59], [2.1, 3.43, 9.81], [-0.01, 5.15, 11.02], [2.08, 1.68, 12.29], [-0.01, 3.4, 13.46], [2.14, 5.13, 14.76], [-0.01, 3.3, 16.15], [2.13, 1.68, 17.27], [-0.02, 5.16, 18.49], [2.13, 3.43, 19.72], [0.01, 1.71, 20.96], [2.12, 0.0, 22.17], [0.01, 3.45, 23.38], [2.11, 1.73, 24.61], [0.0, 0.02, 25.82], [2.11, 3.46, 27.07], [2.11, 8.62, 2.48], [0.0, 5.18, 3.72], [2.1, 6.89, 4.94], [-0.0, 8.61, 6.17], [2.1, 5.16, 7.38], [0.0, 6.88, 8.6], [2.1, 8.59, 9.83], [0.0, 10.3, 11.05], [2.1, 6.87, 12.28], [0.02, 8.56, 13.65], [2.14, 10.25, 14.83], [-1.05, 7.7, 16.62], [2.07, 6.89, 17.23], [0.02, 10.29, 18.5], [2.14, 8.61, 19.73], [-0.0, 6.86, 20.98], [2.12, 5.16, 22.16], [0.01, 8.61, 23.38], [2.11, 6.89, 24.61], [0.0, 5.18, 25.82], [2.11, 8.62, 27.07], [6.32, 8.62, 2.48], [4.21, 5.18, 3.72], [6.32, 6.88, 4.94], [4.21, 8.61, 6.17], [6.32, 5.16, 7.38], [4.21, 6.87, 8.59], [6.32, 8.59, 9.82], [4.2, 10.29, 11.03], [6.34, 6.86, 12.28], [4.21, 8.57, 13.43], [6.32, 10.25, 14.79], [4.21, 8.56, 16.12], [6.32, 6.92, 17.27], [4.24, 10.32, 18.48], [6.33, 8.6, 19.72], [4.22, 6.87, 20.96], [6.33, 5.17, 22.17], [4.22, 8.61, 23.37], [6.32, 6.89, 24.61], [4.22, 5.18, 25.82], [6.32, 8.62, 27.07], [-4.27, 8.58, 13.51]]}, "run_times": ["search for forms and paths on the learned potential PET-MAD (191 atoms): 1,466 s on 16 vCPUs (AMD EPYC 9755).", "r²SCAN relaxations of forms, paths and saddles in our DFT code, 9 runs (191 atoms): 27 to 55 s each on one H100.", "force constants on the learned potential PET-MAD, from which DFT's optimiser starts, 8 runs (191 atoms): 71 to 264 s each on 8 vCPUs (AMD EPYC 9755).", "search for forms and paths on the learned potential PET-MAD, 7 runs (127 to 191 atoms): 1 to 132 s each on 8 vCPUs (AMD EPYC 9755).", "r²SCAN single point, with a search for lower electronic states, in our DFT code, 14 runs (127 to 191 atoms): 40 to 67 s each on one H100.", "PBEsol stresses of the perfect crystal, for its lattice, in our DFT code (2 atoms): 10 s on 16 vCPUs (AMD EPYC).", "PBEsol single point, with a search for lower electronic states, in our DFT code, 5 runs (127 to 191 atoms): 18 to 30 s each on one H100.", "RPBE stresses of the perfect crystal, for its lattice, in our DFT code (2 atoms): 8 s on 16 vCPUs (AMD EPYC).", "RPBE single point, with a search for lower electronic states, in our DFT code, 5 runs (127 to 191 atoms): 18 to 31 s each on one H100.", "r²SCAN single point, with a search for lower electronic states, in our DFT code, 2 runs (128 to 192 atoms): 207 to 923 s each on 16 vCPUs (AMD EPYC).", "PBEsol single point, with a search for lower electronic states, in our DFT code, 2 runs (128 to 192 atoms): 87 to 437 s each on 16 vCPUs (AMD EPYC).", "RPBE single point, with a search for lower electronic states, in our DFT code, 2 runs (128 to 192 atoms): 80 to 378 s each on 16 vCPUs (AMD EPYC).", "r²SCAN relaxations of forms, paths and saddles in our DFT code, 5 runs (127 atoms): 188 to 483 s each on 8 vCPUs (AMD EPYC 9755)."]}